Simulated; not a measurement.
{"formula": "Y2Cu4Ge3Si", "space_group": "P-4m2", "property": "Bader charges", "method": {"name": "r²SCAN, with Bader's analysis of the density", "program": "our DFT code", "known_error": "In our tests on over 100 crystals, our DFT code's and VASP's mean charges of an element differed by 0.01 e in the median, and by about 0.3 e at most, in perchlorates, where our DFT code's match a calculation with all the electrons."}, "notes": ["Sites are numbered by element in the order of the structure's list, and are given only where an element's atoms differ by 0.05 e or more.", "A Bader charge is not an oxidation state: in a salt it's usually smaller, and in an alloy it also counts how the atoms share the space.", "Our own script averages the atoms' charges, and gives any maximum of the density on a bond between two like atoms of a non-metal or metalloid to those atoms.", "Electrons between the atoms, as in an electride, count as an atom's unless the density has a maximum there."], "structure": {"cell": {"a": 4.057, "c": 10.003}, "sites": [["Y", "2g", 0, 0.5, 0.2488], ["Cu", "1a", 0, 0, 0], ["Cu", "1b", 0.5, 0.5, 0], ["Cu", "2g", 0, 0.5, 0.6297], ["Ge", "1c", 0.5, 0.5, 0.5], ["Ge", "2g", 0, 0.5, 0.8658], ["Si", "1d", 0, 0, 0.5]], "relaxed_in": "r²SCAN", "starting_structure": "a calculated one from the Alexandria database"}, "values": {"mean_charges_e": {"Y": 1.73, "Cu": -0.36, "Ge": -0.59, "Si": -0.25}, "charges_of_unlike_sites_e": {"Cu1": -0.21, "Cu2": -0.21, "Cu3": -0.51, "Ge1": -0.32, "Ge2": -0.72}, "mean_basin_volumes_Å3": {"Y": 15.5, "Cu": 14.6, "Ge": 19.3, "Si": 17.4}}, "ground_state": {"method": "r²SCAN", "program": "our DFT code", "energy_above_hull_meV_per_atom": 61, "magnetic_order": "none"}, "run_times": {"this_property": ["Our DFT code, r²SCAN single point with Bader charges (10 atoms, 576 k-points): 1.8 min on 4 vCPUs (Intel Xeon)."]}}